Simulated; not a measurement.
{"molecule": "YCl3(SMe2)", "what": "How trichloro(dimethyl sulfide)yttrium ionises, takes up an electron and breaks into ions, in the gas", "formula": "C2H6Cl3SY", "ligands": {"SMe2": "dimethyl sulfide"}, "about": "Each species is calculated as one molecule in vacuum, in its lowest form found. Molecules are chosen to fill series, and some have never been made.", "series": ["The ions of MCl3(SMe2), in the gas", "The ions of YCl3L (L neutral), in the gas", "Ions by the loss of Cl from MCl3(SMe2), in the gas", "Ions by the loss of Cl from YCl3L (L neutral), in the gas", "Ions by the loss of SMe2 from MCl3(SMe2), in the gas", "Ions by the loss of L from YCl3L (L neutral), in the gas"], "method": {"program": "PySCF 2.15.1, with density fitting. Our own code converges most of its orbitals, by direct minimisation, moves the atoms, and does some of its sums in a faster order.", "structures": "Relaxed in ωB97X-D3(BJ) and def2-TZVP (def2-SVP on C and H past 12 atoms), with core potentials beyond Kr, and with diffuse s and p functions for an anion. Differences of its forces gave the harmonic vibrations. Hirshfeld's charges and spins rest on spherical, spin-restricted Hartree–Fock atoms in their ground configurations, with fractional fillings.", "search": "A neutral's shapes, conformers and spins were searched with the learned potential OrbMol-v2, and then with DFT. Each ion was relaxed in its likely spins, first in def2-SVP, from the neutral's structure, from forms that the potential proposed and, with up to 8 atoms, from stretched and bent ones. It's the lowest form that any start reached, even if its bonds changed. Other isomers weren't searched for, and may lie lower. For YCl3(SMe2)⁺ and YCl2(SMe2)⁻, a low form with other bonds that the search had passed over was then tried in ωB97M-V. DFT then also relaxed YCl3(SMe2)⁻ and YCl2(SMe2)⁻ from the potential's forms with an S–C bond of the dimethyl sulfide broken. No neutral had such a start, so an affinity to one of those forms includes the energy of its change of bonds. Whatever its spin, such a further form is given only if, with the shared terms, it's over 0.05 eV below the first in ωB97M-V, and below it in another functional too.", "energies": "Differences of single points on those structures, with all electrons and scalar relativity (X2C), in x2c-TZVPPall with diffuse s, p and d functions (on H, x2c-TZVPall with a diffuse s). Each electronic state is the lowest found in ωB97X-D3(BJ), and the other methods start from it. Open shells are unrestricted, and so is a singlet where that was found to lower it. The main method is ωB97M-V, whose VV10 term is added after convergence, and B2GP-PLYP is a double hybrid. Each species has the spin that is lowest in ωB97M-V, unless all three other functionals put another lower. PBE0, and r²SCAN more so, tend to spread a hole or an extra electron too widely, which makes such ions too stable. An anion counts only if it holds its electron, in ωB97M-V and at its own structure, since the energy of one that doesn't depends on the basis.", "CCSD(T)": "On BHandHLYP's determinant of the same state, in x2c-QZVPPall with diffuse s to f functions (on H, x2c-TZVPPall with diffuse s and p). The empty orbitals are cut to the natural ones with fillings over about 10⁻⁴, and MP2 adds the rest. The valence is correlated, with the outer core of groups 1 to 12 and the filled d shell of groups 13 and 14. It isn't extrapolated to a complete basis.", "shared_terms": "Every method's value includes the same spin–orbit shift, from two-component X2C with Boettger's screening, in a split-valence basis, with 30% exact and 70% non-collinear Slater exchange, whose spin part is scaled where a transition metal's spin would otherwise change. In tests that scaling itself lowered a state by up to 0.14 eV (2% of an ionisation energy), and which states had it isn't recorded. The shift can also miss much of a degenerate level's lowering, which matters most in small radicals of heavy metals. Adiabatic values and thresholds are for 0 K, with the same unscaled zero-point energies. Vertical ones have none. An affinity is positive where the anion lies below the neutral.", "neutrals_whose_search_was_refined_in_PBE0-D3(BJ)_in_dft": ["YCl3(SMe2)", "YCl3", "Me2S"]}, "checks_against_measurements": ["On 24 measured vertical ionisation energies of transition metals' compounds (d⁰ and d¹⁰ halides and oxides, metallocenes and two carbonyls), ωB97M-V is off by a mean of 0.22 eV (2.3%), which passes the limit of 5% that was set beforehand, as do its trends. It had no case like this one, so this counts as unchecked.", "On 23 measured adiabatic ionisation energies of transition metals' compounds (small oxides, carbonyls, Cp compounds and three monofluorides), ωB97M-V is off by a mean of 0.22 eV (2.9%), which passes the limit of 5% that was set beforehand, as do its trends. It had no case like this one, so this counts as unchecked.", "On 36 measured adiabatic electron affinities of transition metals' compounds (mostly oxides and carbonyls, with only two halides), ωB97M-V is off by a mean of 0.20 eV (9.8%), which passes the limit of 12% that was set beforehand, as do its trends. It had no case like this one, so this counts as unchecked.", "On 14 measured vertical detachment energies (two thirds of them of metal halides' closed-shell anions), ωB97M-V is off by a mean of 0.13 eV (2.7%), but that is too few to judge. It gave no value for 1 more. Its mean signed error is -2.0%, and its largest is 0.22 eV. Its differences between related molecules are 17% off, and 5 of the 5 that are clearly not zero have the right sign. The other methods' mean errors are PBE0-D3(BJ) 11.1% on 14, r²SCAN-D4 15.0% on 14, B2GP-PLYP-D3(BJ) 5.4% on 14, CCSD(T) 1.2% on 14.", "On 16 measured thresholds of dissociative ionisation (of halomethanes, three hydrides and three carbonyls), ωB97M-V is off by a mean of 0.25 eV (2.1%), which passes the limit of 3% that was set beforehand, as do its trends. It had no case like this one, so this counts as unchecked.", "Vertical affinities and the other thresholds have no check of their own."], "check_of_the_search": "120 of these molecules, of up to 25 atoms, were drawn at random and calculated again from other starts, with twice the search. Of 63 main-group ones, 59 kept their ionisation energies and adiabatic affinity within 0.05 eV (about 0.5% of an ionisation energy), and in 1 a value changed by over 0.2 eV or only one search found the ion. Of 57 with a transition metal, 54 kept their ionisation energies and adiabatic affinity within 0.05 eV (about 0.5% of an ionisation energy), and in none a value changed by over 0.2 eV or only one search found the ion.", "check_in_a_second_code": "Psi4 1.11 repeated ωB97M-V's single points for 56 small molecules drawn at random, from its own first guess and with no search for the electronic state. Of 99 adiabatic ionisation energies and affinities, 88 agree within 0.02 eV (about 0.2% of an ionisation energy, or 1% of an affinity), and 9 differ by over 0.1 eV. In 8 of those Psi4's total energies are the higher, as they would be if it stopped in a higher state. The median difference is 0.3 meV. ", "doubts": ["Some of these results are doubtful; see the notes after them."], "ionisation": {"vertical_ionisation_energy": {"eV": {"ωB97M-V": 10.68, "PBE0-D3(BJ)": 10.19, "r²SCAN-D4": 9.82, "B2GP-PLYP-D3(BJ)": 10.68, "CCSD(T)": 10.8}, "agreement": "They agree on its sign, and span 0.98 eV (9% of ωB97M-V's).", "of_which_eV": {"spin–orbit": -0.01}}, "adiabatic_ionisation_energy": {"the_ion_is": "loosely held pieces", "eV": {"ωB97M-V": 9.26, "PBE0-D3(BJ)": 9.09, "r²SCAN-D4": 8.98, "B2GP-PLYP-D3(BJ)": 9.33, "CCSD(T)": 9.39}, "agreement": "They agree on its sign, and span 0.41 eV (4% of ωB97M-V's).", "of_which_eV": {"zero-point": -0.03, "spin–orbit": 0.0}}, "the_ion's_relaxation_from_the_neutral's_structure_in_ωB97M-V_eV": -1.4, "the_orbital_that_is_emptied_in_ωB97M-V": {"percent_on": {"S 3p": 76, "H 1s": 11}, "rms_radius_Å": 1.6, "without_that_electron_it_is_a": "doublet"}, "notes": ["YCl3(SMe2)⁺ has 1 stretched or broken Y–S bond (3.95 Å). Without the long bond, its pieces are YCl3 (Hirshfeld charge +0.24) and C2H6S (Hirshfeld charge +0.76).", "A spectrum is unlikely to show the adiabatic value, since that form is so unlike the neutral, and a barrier may lie between them.", "In ωB97M-V a doublet form of YCl3(SMe2)⁺ with the neutral's bonds lies 0.07 eV higher at 0 K, and gives an ionisation energy of 9.33 eV."]}, "attachment": {"adiabatic_electron_affinity": {"the_ion_is": "loosely held pieces", "eV": {"ωB97M-V": 1.28, "PBE0-D3(BJ)": 1.22, "r²SCAN-D4": 1.45, "B2GP-PLYP-D3(BJ)": 1.32, "CCSD(T)": 1.35}, "agreement": "They agree on its sign, and span 0.23 eV (18% of ωB97M-V's).", "of_which_eV": {"zero-point": 0.2, "spin–orbit": 0.0}}, "anion's_vertical_detachment_energy": {"the_ion_is": "loosely held pieces", "eV": {"ωB97M-V": 4.87, "PBE0-D3(BJ)": 4.66, "r²SCAN-D4": 4.54, "B2GP-PLYP-D3(BJ)": 4.85, "CCSD(T)": 4.97}, "agreement": "They agree on its sign, and span 0.43 eV (9% of ωB97M-V's).", "of_which_eV": {"spin–orbit": 0.0}}, "the_extra_electron's_orbital_in_the_relaxed_anion_in_ωB97M-V": {"percent_on": {"S 3p": 79, "C 2p": 9, "H 1s": 5}, "rms_radius_Å": 1.9, "note": "One of the two states is a broken-symmetry singlet, which can make this orbital too local.", "without_that_electron_it_is_a": "singlet"}, "notes": ["At the neutral's structure, YCl3(SMe2)⁻ isn't bound in these calculations, so no vertical affinity is given.", "YCl3(SMe2)⁻ has 1 stretched or broken S–C bond (3.52 Å). Without the long bond, its pieces are CH3Cl3SY (Hirshfeld charge -1.01) and CH3 (Hirshfeld charge +0.01).", "A spectrum is unlikely to show the adiabatic value, since that form is so unlike the neutral, and a barrier may lie between them.", "In the search's def2-SVP, the lowest form with the neutral's bonds is a doublet 0.7 eV higher, which may not be a minimum.", "With its dipole of 4.9 D in ωB97M-V, the neutral may hold an electron very weakly at its own structure, farther out than these bases reach."]}, "breaking": {"a_threshold_is": "The least energy that an electron has to bring, for two parts at rest in their lowest forms. An ion can appear later than that, since no barrier or rate of breaking is calculated, and attachment happens only at the molecule's resonances, which aren't calculated either. A negative threshold means that the step gives out energy. To break a bond into neutrals or an ion pair, an electron usually has to excite the molecule first, which can take several eV more than the energy given. Only the breaks that are listed were calculated, and another, such as one within a ligand or the loss of H2 or HX, may need less.", "breaks": [{"parts": [{"species": "YCl2(SMe2)", "name": "dichloro(dimethyl sulfide)yttrium", "spins": {"YCl2(SMe2)": "doublet", "YCl2(SMe2)⁺": "singlet", "YCl2(SMe2)⁻": "singlet"}, "in_ωB97M-V_eV": {"adiabatic ionisation energy": 5.37, "adiabatic electron affinity, to YCl2(SMe2)⁻ (rearranged)": 4.36}, "notes": ["YCl2(SMe2)⁻ has 1 stretched or broken C–S bond (3.99 Å) and 1 new Y–C contact at a bonding distance (2.38 Å).", "In ωB97M-V a singlet form of YCl2(SMe2)⁻ with its dimethyl sulfide whole, in loosely held pieces, lies 3.38 eV higher at 0 K, and gives an affinity of 0.98 eV. In ωB97M-V a singlet form of YCl2(SMe2)⁻ with the neutral's bonds lies 3.45 eV higher at 0 K, and gives an affinity of 0.91 eV."]}, {"species": "Cl", "name": "chlorine atom", "spins": {"Cl": "doublet", "Cl⁺": "triplet", "Cl⁻": "singlet"}, "in_ωB97M-V_eV": {"adiabatic ionisation energy": 12.99, "adiabatic electron affinity": 3.59}}], "thresholds": [{"bond dissociation energy at 0 K": "YCl3(SMe2) → YCl2(SMe2) + Cl", "eV": {"ωB97M-V": 5.78, "PBE0-D3(BJ)": 5.67, "r²SCAN-D4": 5.7, "B2GP-PLYP-D3(BJ)": 5.76, "CCSD(T)": 5.74}, "agreement": "They agree on its sign, and span 0.11 eV (2% of ωB97M-V's).", "of_which_eV": {"zero-point": -0.03, "spin–orbit": -0.04}}, {"dissociative ionisation": "e⁻ + YCl3(SMe2) → YCl2(SMe2)⁺ + Cl + 2 e⁻", "eV": {"ωB97M-V": 11.15, "PBE0-D3(BJ)": 11.05, "r²SCAN-D4": 11.08, "B2GP-PLYP-D3(BJ)": 11.15, "CCSD(T)": 11.17}, "agreement": "They agree on its sign, and span 0.12 eV (1% of ωB97M-V's).", "of_which_eV": {"zero-point": -0.02, "spin–orbit": -0.04}, "dissociation_energy_of_YCl3(SMe2)⁺_into_these_in_ωB97M-V_eV": 1.89}, {"dissociative ionisation": "e⁻ + YCl3(SMe2) → YCl2(SMe2) + Cl⁺ + 2 e⁻", "eV": {"ωB97M-V": 18.77, "PBE0-D3(BJ)": 18.64, "r²SCAN-D4": 18.73, "B2GP-PLYP-D3(BJ)": 18.65, "CCSD(T)": 18.64}, "agreement": "They agree on its sign, and span 0.13 eV (1% of ωB97M-V's).", "of_which_eV": {"zero-point": -0.03, "spin–orbit": -0.01}, "dissociation_energy_of_YCl3(SMe2)⁺_into_these_in_ωB97M-V_eV": 9.51}, {"dissociative attachment": "e⁻ + YCl3(SMe2) → YCl2(SMe2)⁻ (rearranged) + Cl", "eV": {"ωB97M-V": 1.42, "PBE0-D3(BJ)": 1.52, "r²SCAN-D4": 1.46, "B2GP-PLYP-D3(BJ)": 1.42, "CCSD(T)": 1.33}, "agreement": "They agree on its sign, and span 0.19 eV (13% of ωB97M-V's).", "of_which_eV": {"zero-point": -0.19, "spin–orbit": -0.04}, "dissociation_energy_of_YCl3(SMe2)⁻_into_these_in_ωB97M-V_eV": 2.7}, {"dissociative attachment": "e⁻ + YCl3(SMe2) → YCl2(SMe2) + Cl⁻", "eV": {"ωB97M-V": 2.2, "PBE0-D3(BJ)": 2.15, "r²SCAN-D4": 2.13, "B2GP-PLYP-D3(BJ)": 2.25, "CCSD(T)": 2.21}, "agreement": "They agree on its sign, and span 0.12 eV (5% of ωB97M-V's).", "of_which_eV": {"zero-point": -0.03, "spin–orbit": 0.0}, "dissociation_energy_of_YCl3(SMe2)⁻_into_these_in_ωB97M-V_eV": 3.48}, {"ion pair": "e⁻ + YCl3(SMe2) → YCl2(SMe2)⁺ + Cl⁻ + e⁻", "eV": {"ωB97M-V": 7.56, "PBE0-D3(BJ)": 7.53, "r²SCAN-D4": 7.51, "B2GP-PLYP-D3(BJ)": 7.64, "CCSD(T)": 7.65}, "agreement": "They agree on its sign, and span 0.14 eV (2% of ωB97M-V's).", "of_which_eV": {"zero-point": -0.02, "spin–orbit": 0.0}}]}, {"parts": [{"species": "YCl3", "name": "yttrium trichloride", "spins": {"YCl3": "singlet", "YCl3⁺": "doublet", "YCl3⁻": "doublet"}, "in_ωB97M-V_eV": {"adiabatic ionisation energy": 10.6, "adiabatic electron affinity": 1.45}}, {"species": "Me2S", "name": "dimethyl sulfide", "spins": {"Me2S": "singlet", "Me2S⁺": "doublet"}, "in_ωB97M-V_eV": {"adiabatic ionisation energy": 8.57}, "notes": ["No form of Me2S⁻ was found that holds its electron and lies less than 1 eV above Me2S, in ωB97X-D3(BJ) and without zero-point energy."]}], "thresholds": [{"bond dissociation energy at 0 K": "YCl3(SMe2) → YCl3 + Me2S", "eV": {"ωB97M-V": 1.26, "PBE0-D3(BJ)": 1.3, "r²SCAN-D4": 1.28, "B2GP-PLYP-D3(BJ)": 1.4, "CCSD(T)": 1.29}, "agreement": "They agree on its sign, and span 0.14 eV (11% of ωB97M-V's).", "of_which_eV": {"zero-point": -0.05, "spin–orbit": 0.0}}, {"dissociative ionisation": "e⁻ + YCl3(SMe2) → YCl3⁺ + Me2S + 2 e⁻", "eV": {"ωB97M-V": 11.86, "PBE0-D3(BJ)": 11.7, "r²SCAN-D4": 11.6, "B2GP-PLYP-D3(BJ)": 12.0, "CCSD(T)": 12.01}, "agreement": "They agree on its sign, and span 0.41 eV (3% of ωB97M-V's).", "of_which_eV": {"zero-point": -0.04, "spin–orbit": 0.0}, "dissociation_energy_of_YCl3(SMe2)⁺_into_these_in_ωB97M-V_eV": 2.6}, {"dissociative ionisation": "e⁻ + YCl3(SMe2) → YCl3 + Me2S⁺ + 2 e⁻", "eV": {"ωB97M-V": 9.83, "PBE0-D3(BJ)": 9.74, "r²SCAN-D4": 9.66, "B2GP-PLYP-D3(BJ)": 9.91, "CCSD(T)": 9.94}, "agreement": "They agree on its sign, and span 0.28 eV (3% of ωB97M-V's).", "of_which_eV": {"zero-point": -0.09, "spin–orbit": 0.0}, "dissociation_energy_of_YCl3(SMe2)⁺_into_these_in_ωB97M-V_eV": 0.57}, {"dissociative attachment": "e⁻ + YCl3(SMe2) → YCl3⁻ + Me2S", "eV": {"ωB97M-V": -0.19, "PBE0-D3(BJ)": -0.24, "r²SCAN-D4": -0.31, "B2GP-PLYP-D3(BJ)": -0.13, "CCSD(T)": -0.27}, "agreement": "They agree on its sign, and span 0.18 eV (95% of ωB97M-V's).", "of_which_eV": {"zero-point": -0.06, "spin–orbit": 0.0}, "dissociation_energy_of_YCl3(SMe2)⁻_into_these_in_ωB97M-V_eV": 1.09}, {"ion pair": "e⁻ + YCl3(SMe2) → YCl3⁻ + Me2S⁺ + e⁻", "eV": {"ωB97M-V": 8.38, "PBE0-D3(BJ)": 8.2, "r²SCAN-D4": 8.07, "B2GP-PLYP-D3(BJ)": 8.39, "CCSD(T)": 8.38}, "agreement": "They agree on its sign, and span 0.32 eV (4% of ωB97M-V's).", "of_which_eV": {"zero-point": -0.1, "spin–orbit": 0.0}}]}], "notes": ["In ωB97M-V the lowest dissociative ionisation here is e⁻ + YCl3(SMe2) → YCl3 + Me2S⁺ + 2 e⁻, at 9.83 eV. It's the lowest in the other methods too.", "In ωB97M-V the lowest dissociative attachment here is e⁻ + YCl3(SMe2) → YCl3⁻ + Me2S, at -0.19 eV. It's the lowest in the other methods too."]}, "structures": [{"species": "YCl3(SMe2)", "spin": "singlet", "in_ωB97X-D3(BJ)": {"parts": [{"part": "Y", "count": 1, "Hirshfeld_charge_e": 0.61}, {"part": "Cl", "count": 1, "distances_Å": {"Y–Cl": 2.466}, "Hirshfeld_charge_e": -0.31}, {"part": "Cl", "count": 2, "distances_Å": {"Y–Cl": 2.456}, "Hirshfeld_charge_e": -0.32}, {"part": "SMe2", "count": 1, "distances_Å": {"Y–S": 2.736}, "Hirshfeld_charge_e": 0.33}], "angles_degrees": {"Cl–Y–Cl": [117, 123], "Cl–Y–S": [94, 95]}, "zero_point_energy_eV": 2.211, "atoms_Å": "Y 0.000 0.000 0.000; Cl 0.307 -2.123 1.217; Cl -1.233 -0.078 -2.122; Cl 0.439 2.081 1.227; C 2.418 -1.727 -1.899; S 2.468 -0.078 -1.179; C 3.495 -0.339 0.277; H 2.069 -2.462 -1.160; H 3.416 -1.995 -2.270; H 1.712 -1.686 -2.741; H 3.090 -1.154 0.893; H 3.481 0.599 0.848; H 4.523 -0.564 -0.036"}}, {"species": "YCl3(SMe2)⁺", "spin": "doublet", "⟨S²⟩_in_ωB97M-V": 0.75, "starts_relaxed": {"by the learned potential": 20, "by DFT": 3}, "in_ωB97X-D3(BJ)": {"parts": [{"part": "Y", "count": 1, "Hirshfeld_charge_e": 0.92, "Hirshfeld_spin": 0.01}, {"part": "Cl", "count": 1, "distances_Å": {"Y–Cl": 2.498}, "Hirshfeld_charge_e": -0.2, "Hirshfeld_spin": 0.15}, {"part": "Cl", "count": 1, "distances_Å": {"Y–Cl": 2.415}, "Hirshfeld_charge_e": -0.25, "Hirshfeld_spin": 0.0}, {"part": "Cl", "count": 1, "distances_Å": {"Y–Cl": 2.385}, "Hirshfeld_charge_e": -0.23, "Hirshfeld_spin": 0.0}, {"part": "SMe2", "count": 1, "distances_Å": {"Y–S": 3.951}, "Hirshfeld_charge_e": 0.76, "Hirshfeld_spin": 0.83}], "angles_degrees": {"Cl–Y–Cl": [101, 113, 115], "Cl–Y–S": [45, 63, 106]}, "zero_point_energy_eV": 2.183, "atoms_Å": "Y 0.000 0.000 0.000; Cl -0.534 -1.200 -2.125; Cl -1.890 1.494 0.170; Cl 0.289 -1.482 1.846; C -3.552 0.212 -2.896; S -3.341 -1.143 -1.771; C -3.534 -2.557 -2.827; H -2.870 0.096 -3.750; H -4.599 0.208 -3.241; H -3.338 1.134 -2.339; H -4.584 -2.592 -3.160; H -3.298 -3.450 -2.234; H -2.863 -2.476 -3.694"}}, {"species": "YCl3(SMe2)⁻", "spin": "doublet", "⟨S²⟩_in_ωB97M-V": 0.75, "starts_relaxed": {"by the learned potential": 20, "by DFT": 6}, "in_ωB97X-D3(BJ)": {"parts": [{"part": "Y", "count": 1, "Hirshfeld_charge_e": 0.45, "Hirshfeld_spin": 0.05}, {"part": "Cl", "count": 2, "distances_Å": {"Y–Cl": 2.526}, "Hirshfeld_charge_e": -0.38, "Hirshfeld_spin": 0.01}, {"part": "Cl", "count": 1, "distances_Å": {"Y–Cl": 2.511}, "Hirshfeld_charge_e": -0.38, "Hirshfeld_spin": 0.0}, {"part": "SMe2", "count": 1, "distances_Å": {"Y–S": 2.574}, "Hirshfeld_charge_e": -0.32, "Hirshfeld_spin": 0.92}], "angles_degrees": {"Cl–Y–Cl": [104, 106, 116], "Cl–Y–S": [104, 112, 114]}, "zero_point_energy_eV": 2.01, "atoms_Å": "Y 0.000 0.000 0.000; Cl 0.176 -2.360 0.883; Cl -2.211 0.061 -1.188; Cl -0.112 1.809 1.749; C 0.975 -0.964 -2.729; S 1.730 0.446 -1.853; C 2.737 -0.092 1.476; H 0.281 -1.560 -2.106; H 1.760 -1.659 -3.062; H 0.400 -0.617 -3.599; H 3.134 -0.912 0.875; H 2.170 -0.306 2.384; H 3.014 0.937 1.242"}}], "notes_on_the_results": {"doubts": ["In ωB97M-V, YCl3(SMe2) at the anion's structure is a mixture of spins (⟨S²⟩ is 0.88, against 0.00 for a pure singlet), and no energy is corrected for that."]}, "run_times": ["ωB97X-D3(BJ) relaxations of a neutral species, with its vibrations, and its single points in four functionals and with spin–orbit coupling, and its ions at that structure, its Hartree–Fock orbitals and its dipole in small fields, in PySCF, 2 runs (12 to 13 atoms): 1,002 to 2,320 s each on 8 vCPUs (AMD EPYC).", "CCSD(T) in a quadruple-zeta basis, in PySCF, 6 runs (13 atoms): 900 to 11,165 s each on 32 vCPUs (AMD EPYC, Intel Xeon).", "search over the ions' shapes, conformers and spins, with the learned potential OrbMol-v2, 4 runs (4 to 13 atoms): 22 to 60 s each on 4 vCPUs (AMD EPYC).", "ωB97X-D3(BJ) relaxations of a cation, with its vibrations, and its single points in four functionals and with spin–orbit coupling, in PySCF, 3 runs (12 to 13 atoms): 455 to 1,568 s each on 8 vCPUs (AMD EPYC).", "ωB97X-D3(BJ) relaxations of an anion, with its vibrations, and its single points in four functionals and with spin–orbit coupling, in PySCF, 4 runs (12 to 13 atoms): 737 to 2,133 s each on 8 vCPUs (AMD EPYC).", "search over shapes, conformers and spins, with the learned potential OrbMol-v2 (12 atoms): 40 s on 4 vCPUs (AMD EPYC).", "CCSD(T) in a quadruple-zeta basis, in PySCF, 8 runs (12 atoms): 764 to 8,861 s each on 16 vCPUs (AMD EPYC, Intel Xeon).", "ωB97X-D3(BJ) relaxations of an anion, with its vibrations, and its single points in four functionals and with spin–orbit coupling, in PySCF, 4 runs (1 to 12 atoms): 13 to 995 s each on 4 vCPUs (AMD EPYC).", "ωB97X-D3(BJ) relaxations of a neutral species, with its vibrations, and its single points in four functionals and with spin–orbit coupling, and its ions at that structure, its Hartree–Fock orbitals and its dipole in small fields, in PySCF, 3 runs (1 to 9 atoms): 20 to 371 s each on 4 vCPUs (AMD EPYC).", "CCSD(T) in a quadruple-zeta basis, in PySCF, 5 runs (1 to 9 atoms): 6 to 142 s each on 4 vCPUs (AMD EPYC).", "ωB97X-D3(BJ) relaxations of a cation, with its vibrations, and its single points in four functionals and with spin–orbit coupling, in PySCF, 3 runs (1 to 9 atoms): 14 to 342 s each on 4 vCPUs (AMD EPYC).", "CCSD(T) in a quadruple-zeta basis, in PySCF, 6 runs (4 atoms): 143 to 874 s each on 8 vCPUs (AMD EPYC).", "ωB97X-D3(BJ) relaxations of an anion, in PySCF (9 atoms): 109 s on 4 vCPUs (AMD EPYC).", "a repeat of two charges' ωB97M-V single points, for the orbital between them, in PySCF (13 atoms): 235 s on 8 vCPUs (AMD EPYC)."]}